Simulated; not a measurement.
{"formula": "CdS", "space_group": "R3m", "property": "electronic permittivity and Born charges", "method": {"name": "HSE06 perturbation theory, with the ions held, on the structure from r²SCAN+rVV10", "program": "dft", "known_error": "In our tests of HSE06 on 19 crystals without moments, the electronic permittivity was typically 2% from the measured one, and at worst 35% too low."}, "notes": ["The indices and the reflectance, at normal incidence, hold well below the gap and above the vibrations, and the polarisability is by Clausius and Mossotti's relation. A single permittivity is a mean over directions, and the single index and the reflectance follow from the mean electronic permittivity. The principal indices are listed lowest first, and the birefringence is their spread.", "Tensors have x along a and y in the plane of a and b, and a Born tensor is that of the atom at its site's listed position, with a row for each direction of the field. An element's sites are numbered in the structure's order.", "The structure's stability wasn't tested in HSE06.", "The remaining notes are on the crystal's structure and ground state.", "The gap in r²SCAN+rVV10 is typically 20 to 30% too narrow, by our tests."], "caution": "Some of these results are doubtful; see the notes after them.", "structure": {"cell": {"a": 4.14, "c": 40.48}, "sites": [["Cd", "3a", 0, 0, 0], ["Cd", "3a", 0, 0, 0.1667], ["Cd", "3a", 0, 0, 0.4167], ["Cd", "3a", 0, 0, 0.5833], ["S", "3a", 0, 0, 0.0626], ["S", "3a", 0, 0, 0.2293], ["S", "3a", 0, 0, 0.4794], ["S", "3a", 0, 0, 0.646]], "relaxed_in": "r²SCAN+rVV10", "starting_structure": "a calculated one from the Alexandria database"}, "values": {"electronic_permittivity": 5.12, "refractive_index": 2.26, "principal_refractive_indices": [2.262, 2.262, 2.267], "birefringence": 0.005, "reflectance_below_the_gap": 0.15, "electronic_polarisability_Å3_per_formula_unit": 6.92, "electronic_permittivity_tensor": [[5.12, 0, 0], [0, 5.12, 0], [0, 0, 5.14]], "born_charges_e": [{"site": "Cd1", "mean": 2.18}, {"site": "Cd2", "mean": 2.15, "tensor": [[2.13, 0, 0], [0, 2.13, 0], [0, 0, 2.21]]}, {"site": "Cd3", "mean": 2.17}, {"site": "Cd4", "mean": 2.17, "tensor": [[2.14, 0, 0], [0, 2.14, 0], [0, 0, 2.22]]}, {"site": "S1", "mean": -2.17, "tensor": [[-2.16, 0, 0], [0, -2.16, 0], [0, 0, -2.2]]}, {"site": "S2", "mean": -2.16, "tensor": [[-2.15, 0, 0], [0, -2.15, 0], [0, 0, -2.18]]}, {"site": "S3", "mean": -2.16, "tensor": [[-2.13, 0, 0], [0, -2.13, 0], [0, 0, -2.21]]}, {"site": "S4", "mean": -2.17}]}, "measured": ["Measured on CdS (wurtzite, P63mc): electronic permittivity 5.32 (298 K).", "Measured on CdS (P63mc): electronic permittivity 5.23.", "Measured on CdS (P63mc): electronic permittivity 5.26.", "Measured on CdS (P63mc): refractive index 2.32.", "Measured on CdS (greenockite, P63mc): refractive index 2.506 (at 589 nm).", "Measured on CdS (hexagonal, 6mm, P63mc): refractive index 2.48 (at 630 nm, uniaxial).", "Measured on CdS (P63mc): size of the birefringence 0.03 (single crystal).", "Measured on CdS (P63mc): size of the birefringence 0.023 (cadmium yellow pigment).", "Measured on CdS (P63mc): size of the birefringence 0.018 (single crystal, at 650 nm)."], "ground_state": {"method": "r²SCAN+rVV10", "program": "dft", "energy_above_hull_meV_per_atom": 0, "magnetic_order": "none"}, "notes_on_the_results": {"notes": ["Those differ slightly, which adds to the error of any difference between the runs, and can by itself fail a check.", "The field's k-mesh was a little too coarse. So HSE06's response is corrected by two thirds of the change that r²SCAN shows from that mesh to a converged one, since HSE06's electronic permittivity changed by about that share in our tests. Uncorrected, the mean electronic permittivity is 4.98."]}, "run_times": {"this_property": ["HSE06 single point (8 atoms, 25 k-points): 6 s on 16 vCPUs (AMD EPYC).", "HSE06 DFPT permittivity and Born charges with their ground state (8 atoms, 25 k-points): 4.7 min on 16 vCPUs (AMD EPYC).", "r²SCAN DFPT permittivity and Born charges with their ground state (8 atoms, 25 k-points): 1.9 min on 4 vCPUs (Intel Xeon).", "r²SCAN DFPT permittivity and Born charges with their ground state (8 atoms, 100 k-points, 200-point k-mesh for the density and further k-points of its own for the field's response): 27 s on 16 vCPUs (AMD EPYC).", "Together these used 92 vCPU-minutes."]}}